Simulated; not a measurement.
{"formula": "K2ZnSnSe4", "space_group": "I-42m", "property": "orbital make-up of the electronic states", "method": {"name": "r²SCAN+rVV10, with Löwdin's projections of the states", "program": "our DFT code", "known_error": "In our tests on 61 crystals, our DFT code and VASP agreed within 0.05 eV on a centre and 1 point on a share nine times in ten, but another choice of orbitals often changes a share by 10 to 60% of itself, and typically moves a centre by 0.1 eV, or by 0.3 for an early metal's d and 0.7 for a metal's p."}, "notes": ["Our DFT code projects the states on free atoms' orbitals, made orthogonal by Löwdin's method, and our own script averages over energy, so counts and shares are approximate.", "A shell's centre is the mean energy of the middle 80% of its filled states, over all its element's atoms, and its marks are the means around their 10% and 90% points. Its count includes its share of the bonds, so a formally empty shell has one too.", "In our tests against measurement (in arXiv:1505.05245 and arXiv:2007.11150), r²SCAN put the d states of Zn and Cd 1.6 to 3.2 eV too high.", "Energies are from the valence-band top, and states are counted down to −17 eV. A shell may have gaps between its marks, so its centre is a mean and needn't be a level. Weight in a distant band can pull a mark far out, and the centre too.", "The shares of the highest filled and the lowest empty state are means over any states that are degenerate with them. Those within 0.3 eV can differ, since a flatter band nearby can outweigh that state.", "The rest of the states lies in shells that aren't named, such as most elements' outer s, or in no orbital, as between the atoms. Most metals' empty p shells aren't projected on, so their neighbours' counts and shares take in part of that weight.", "These states are calculated without spin–orbit coupling, which would split Se 4p and Sn 5p.", "The remaining notes are on the crystal's structure and ground state.", "The gap in r²SCAN+rVV10 is typically 20 to 30% too narrow, by our tests."], "structure": {"cell": {"a": 8.002, "c": 6.669}, "sites": [["K", "4c", 0, 0.5, 0], ["Zn", "2a", 0, 0, 0], ["Sn", "2b", 0, 0, 0.5], ["Se", "8i", 0.168, 0.168, 0.246]], "relaxed_in": "r²SCAN+rVV10", "starting_structure": "a calculated one, made by putting other elements into a structure from the Materials Project or the Crystallography Open Database and relaxing it with the learned potential PET-OMat"}, "values": {"filled_shells": {"K 3p": {"electrons_per_atom": 6.0, "centre_eV": -13.33, "lower_mark_eV": -13.7, "upper_mark_eV": -13.0}, "Zn 3d": {"electrons_per_atom": 10.0, "centre_eV": -5.95, "lower_mark_eV": -6.1, "upper_mark_eV": -5.7}, "Sn 5s": {"electrons_per_atom": 1.3, "centre_eV": -7.57, "lower_mark_eV": -12.9, "upper_mark_eV": -5.5}, "Sn 5p": {"electrons_per_atom": 2.1, "centre_eV": null, "lower_mark_eV": null, "upper_mark_eV": -1.9}, "Se 4p": {"electrons_per_atom": 4.9, "centre_eV": -1.65, "lower_mark_eV": -4.2, "upper_mark_eV": -0.5}}, "shares_within_0.3_eV_of_the_valence_band_top_percent": {"Se 4p": 95, "Zn 3d": 2, "Sn 5p": 1, "the rest": 2}, "shares_within_0.3_eV_of_the_conduction_band_bottom_percent": {"Se 4p": 53, "Sn 5s": 32, "Sn 5p": 2, "the rest": 14}, "shares_of_the_highest_filled_state_percent": {"Se 4p": 97, "Zn 3d": 2, "the rest": 2}, "shares_of_the_lowest_empty_state_percent": {"Se 4p": 49, "Sn 5s": 30, "Sn 5p": 2, "the rest": 19}}, "ground_state": {"method": "r²SCAN+rVV10", "program": "our DFT code", "energy_above_hull_meV_per_atom": 0, "magnetic_order": "none"}, "notes_on_the_results": {"notes": ["Part of Sn 5p lies far down, among the s bands, which pull its lower mark down to −12.1 eV, and can pull its centre too, which comes out at −4.89 eV, so neither is given as a value.", "The highest energy at which K 3p holds most of the states is −13.00 eV, with no empty range between that and the next filled states."]}, "run_times": {"this_property": ["Our DFT code, r²SCAN+rVV10 single point with density of states (8 atoms, 5×5×5 k-mesh, 11×11×11 k-mesh for the density of states): 23 s on 16 vCPUs (Intel Xeon)."]}}